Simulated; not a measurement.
{"step": "Al(N(CH3)2)3I* → Al(N(CH3)2)3* + I*", "face": "D0₂₃-ZrAl₃(110)", "about": "Part of a network of reactions for the thermal atomic layer deposition of ZrAl3 on itself. The slab was cut from the crystal at rev-vdW-DF2's lattice (a = 4.007, c = 17.296 Å), and is 8.6 Å thick, with its lowest 57% of atoms held and Al outermost. In rev-vdW-DF2 it had the lowest surface energy of 26 endings of 5 low-index faces that aren't polar, each in its smallest cell, at chemical potentials midway between those of the film's equilibria with its two neighbouring solids. In rev-vdW-DF2's tests of this slab with Cl, CO and an adatom, a finer k-mesh than the energies' moved an energy of adsorption by up to 0.03 eV (1.9%), a wider cell (where the site was the same) by 0.01 eV (0.7%), and more held layers by 0.05 eV (3.6%), where the percentages are of those energies' mean size. The film is taken to be this form of the crystal, though it may grow in another, or be amorphous.", "method": "Plane-wave PAW DFT in our DFT code. rev-vdW-DF2 made the structures and vibrations, from starts that learned potentials proposed, and r²SCAN+rVV10, optB88-vdW and RPBE are single points on those structures. optB88-vdW is close kin to rev-vdW-DF2, so their agreement shows little, and RPBE has no dispersion, so it binds large fragments too weakly. A star marks what is adsorbed. Each fragment is alone in its cell on a clean face, where a film that grows is crowded and rough. Energies are electronic, with no zero-point energy unless they say so. The slab is Al110Zr30, with its lowest 80 atoms held, in a cell of 2.45 nm² by 27.5 Å, with a dipole correction. Its k-mesh is 2×2 shifted for structures and 2×2 shifted for energies, which are extrapolated from a Gaussian smearing of 0.2 eV. Each energy had a search for lower electronic states. rev-vdW-DF2's also tested for a magnet, and the other methods have spin only where it found one. Wavenumbers are with the slab held still, so by the reduced mass the stretch of a bond to one of its atoms is too low, by up to about half where that atom is much the lighter. Reactants and products are each at their lowest found, and apart, from runs that aren't among those timed here. For a metal complex that any cycle doses, a whole silane, H2, O2, O3 and N2O, that is only among the forms in which it lands from the gas. Atoms count as bonded within 1.22 times the sum of their covalent radii plus 0.1 Å, and hollows of different stacking aren't told apart.", "search": "The learned potential PET-MAD began 18 scans and 40 guesses with the bonds half made, and refined the lowest, which it also tried at 24 other places. Another learned potential climbed from 32 copies of the lowest tops. DFT tried 4 of the lowest paths, and a lower one may exist. Moves between sites and conformers are taken to be faster than the step. One calculator jumped between all these structures, which is the likely cause of any warning on its trajectory's energy.", "known_errors": ["Against 15 barriers of small molecules on Ru, Rh, Ir and NiAl, derived from measurements (three are those of functionals that match molecular beams, one of them RPBE), the mean absolute error was 0.41 eV (46% of the mean size) in rev-vdW-DF2, 0.50 (55%) in r²SCAN+rVV10, 0.35 (39%) in optB88-vdW and 0.16 (18%) in RPBE. On average rev-vdW-DF2 put the 7 from the gas 0.56 eV (77%) too low, the 5 splittings on the surface 0.29 eV (31%) too low and the 3 recombinations 0.28 eV (22%) too high. In rev-vdW-DF2, 29 differences between them of over 0.2 eV (0.87 on average) were 58% off, and 86% had the right sign. So rev-vdW-DF2 missed our pass mark (0.2 eV and 25%, with differences under 50% off and 85% right in sign). RPBE met it. Trends between faces are barely tested. No measured case had a halogen, a precursor or a large ligand, or was on Mo or a silicide.", "In all 26 whole reactions that were checked against tabulated enthalpies (of metal halides, carbonyls and RuO₄), all four methods put the way from the gaseous precursor to the film too far uphill, by a mean 1.6 to 1.9 eV a molecule (47% to 57% of the mean size). Their spread doesn't show this error, and how it's shared among the steps is unknown.", "A random 162 steps were searched again on PET-MAD alone, about three times as hard and from another seed. In rev-vdW-DF2 its top was over 0.1 eV lower (about 14% of a typical barrier) in 24, and that much higher in 11. Only 10 of the lower ones were converged saddles that lead to the products, and those were at most 0.5 eV lower.", "As a test of the program alone, VASP made r²SCAN+rVV10 single points on the same structures for 1099 steps of smaller fragments without spin. Its barriers differed from our DFT code's by a mean 0.004 eV (0.6% of their mean size), and by at most 0.03."], "outcome": "The top is a saddle that was converged on DFT's forces, with a negative curvature along its mode. DFT relaxations from its two sides gave the structures before and after it. Those could stop at 0.05 eV/Å, so either may be a shelf and no true minimum.", "top_above_the_reactants_eV": {"rev-vdW-DF2": 0.55, "r²SCAN+rVV10": 0.58, "optB88-vdW": 0.6, "RPBE": 0.64, "range": "0.09 eV, 15% of their mean size (0.05 eV without RPBE)"}, "reaction_energy_eV": {"rev-vdW-DF2": -0.69, "r²SCAN+rVV10": -0.71, "optB88-vdW": -0.56, "RPBE": -0.58, "range": "0.15 eV, 24% of their mean size (0.15 eV without RPBE)", "signs": "agree"}, "rates": {"about": "By transition-state theory, at kT/h over the highest in free energy of the top and the two sides, with no tunnelling, diffusion or count of equivalent paths. Where two fragments meet, a constant is per site, and is to be multiplied by both coverages. The adsorbate's atoms vibrate harmonically on a rigid slab, with imaginary modes and those under 50 cm⁻¹ raised to that, which understates the entropy of what is loosely bound.", "°C": [200, 300, 400], "forward": {"rev-vdW-DF2_zero_point_change_to_the_top_eV": -0.02, "rev-vdW-DF2_prefactor_over_the_top_at_300_°C_per_s": "2.9e+12", "log10_rate_constant_per_s": {"rev-vdW-DF2": [6.8, 7.8, 8.5], "r²SCAN+rVV10": [6.5, 7.6, 8.3], "optB88-vdW": [6.2, 7.4, 8.1], "RPBE": [5.9, 7.1, 7.9], "range": [0.9, 0.7, 0.6], "range_without_RPBE": [0.6, 0.4, 0.4]}}, "backward": {"rev-vdW-DF2_zero_point_change_to_the_top_eV": 0.01, "rev-vdW-DF2_prefactor_over_the_top_at_300_°C_per_s": "3.3e+12", "log10_rate_constant_per_s": {"rev-vdW-DF2": [-0.9, 1.4, 3.1], "r²SCAN+rVV10": [-1.3, 1.1, 2.8], "optB88-vdW": [-0.1, 2.1, 3.7], "RPBE": [-0.6, 1.7, 3.3], "range": [1.2, 1.0, 0.9], "range_without_RPBE": [1.2, 1.0, 0.9]}}}, "in_rev-vdW-DF2": {"apart": {"Al(N(CH3)2)3I*": "N to 1 Al (×2)", "Al(N(CH3)2)3*": "Al to 2 Al and 1 Zr; N to 1 Al (×2)", "I*": "I to 2 Al"}, "along_the_path": {"before": {"eV_against_the_top_on_the_structures_mesh": -0.36, "parting_Al1–I29_Å": 2.66, "bonded": "N to 1 Al (×2); I to 1 Al"}, "top": {"eV_against_the_top_on_the_structures_mesh": 0.0, "parting_Al1–I29_Å": 3.38, "bonded": "Al to 2 Al; N to 1 Al (×2); I to 1 Al"}, "after": {"eV_against_the_top_on_the_structures_mesh": -0.65, "parting_Al1–I29_Å": 4.63, "bonded": "Al to 2 Al and 1 Zr; N to 1 Al (×2); I to 2 Al"}}, "at_the_top": {"bonds_to_the_slab_Å": {"Al1–Al(s)": [2.98, 3.03], "N6–Al(s)": [2.05], "N15–Al(s)": [2.0], "I29–Al(s)": [2.68]}, "own_bonds_Å": {"Al1–N6": 1.94, "C2–N6": 1.49, "N6–C7": 1.49, "Al1–N15": 1.96, "C11–N15": 1.48, "N15–C16": 1.49, "Al1–N24": 1.82, "C20–N24": 1.45, "N24–C25": 1.45}, "bader_charge_e": -1.21, "bader_charges_e": {"Al1": 2.12, "C2": 0.27, "N6": -1.52, "C7": 0.28, "C11": 0.28, "N15": -1.52, "C16": 0.28, "C20": 0.35, "N24": -1.39, "C25": 0.35, "I29": -0.7}, "work_function_eV": {"clean": 4.21, "with_it": 3.85}, "largest_move_of_a_slab_atom_Å": 0.17, "wavenumbers_cm-1": "43i 20 48 53 66 86 89 114 123 140 142 165 187 195 207 214 221 224 235 251 263 279 283 319 338 353 370 392 450 477 514 551 611 876 878 967 1006 1009 1052 1063 1067 1076 1082 1087 1119 1128 1132 1142 1199 1200 1247 1372 1382 1392 1399 1402 1406 1411 1418 1421 1424 1433 1437 1439 1448 1449 1455 1455 1468 2834 2834 2844 2854 2878 2886 2899 2904 2947 2956 2959 2962 2996 3008 3012 3017 3022 3036", "structure_Å": "Al1 0.00 0.00 2.55; C2 -2.23 1.70 2.64; H3 -2.76 0.82 2.24; H4 -2.75 2.61 2.30; H5 -2.29 1.68 3.74; N6 -0.82 1.72 2.18; C7 -0.19 2.97 2.67; H8 -0.80 3.84 2.35; H9 -0.11 3.00 3.77; H10 0.81 3.10 2.23; C11 2.42 -1.36 2.56; H12 2.37 -1.43 3.65; H13 1.86 -2.19 2.10; H14 3.49 -1.47 2.26; N15 1.90 -0.05 2.10; C16 2.72 1.00 2.76; H17 2.47 1.99 2.35; H18 2.56 0.99 3.85; H19 3.79 0.82 2.55; C20 -0.59 0.40 5.35; H21 0.00 0.30 6.28; H22 -1.64 0.14 5.62; H23 -0.57 1.46 5.06; N24 -0.05 -0.46 4.31; C25 0.03 -1.82 4.80; H26 0.36 -2.52 4.02; H27 -0.96 -2.19 5.15; H28 0.73 -1.90 5.66; I29 -2.56 -2.20 2.48; Al(s) -0.65 1.62 0.13; Al(s) 1.79 0.14 0.11; Al(s) -2.89 -2.04 -0.17"}}, "notes": ["Whatever has over nine atoms other than H is in a wider cell than the rest. Each energy is taken against its own cell's clean slab."], "run_times": ["a search for a fragment's poses with the learned potential PET-MAD (169 atoms): 1,738 s on 16 vCPUs (AMD EPYC).", "a search for a step's saddles with the learned potential PET-MAD (169 atoms): 3,498 s on 16 vCPUs (Intel Xeon).", "rev-vdW-DF2 search for a saddle and its ends in our DFT code, with the learned potential PET-MAD choosing the steps, 2 runs (169 atoms): 698 to 2,373 s each on 16 vCPUs (AMD EPYC, Intel Xeon).", "rev-vdW-DF2 relaxation of a slab in our DFT code (140 atoms): 65 s on 16 vCPUs (AMD EPYC).", "rev-vdW-DF2 single point on a slab in our DFT code, with a search for lower electronic states, 3 runs (140 to 169 atoms): 54 to 376 s each on 16 vCPUs (AMD EPYC).", "r²SCAN+rVV10 single point on a slab in our DFT code, with a search for lower electronic states, 2 runs (140 to 169 atoms): 179 to 318 s each on 16 vCPUs (AMD EPYC, Intel Xeon).", "optB88-vdW single point on a slab in our DFT code, with a search for lower electronic states, 2 runs (140 to 169 atoms): 87 to 128 s each on 16 vCPUs (Intel Xeon).", "RPBE single point on a slab in our DFT code, with a search for lower electronic states, 2 runs (140 to 169 atoms): 33 to 53 s each on 16 vCPUs (AMD EPYC).", "searches for saddles and their ends with a learned potential, and not DFT (169 atoms): 35 s on one shared H100.", "rev-vdW-DF2 force constants of an adsorbate by finite differences in our DFT code, 5 runs (169 atoms): 1,236 to 2,664 s each on 16 vCPUs (AMD EPYC, Intel Xeon)."]}